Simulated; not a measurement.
{"formula": "BaPtCd2", "space_group": "Cmcm", "property": "optical response and colour of a metal", "method": {"name": "r²SCAN", "program": "dft", "known_error": "In our tests on 21 metals, its reflectance near 633 nm missed the measured one by 4 percentage points in the median, but by 19 to 28 in copper, TiN and AuAl₂, and in an earlier test by 38 in VN."}, "notes": ["The spectrum is that of independent particles, without local fields or spin–orbit coupling. The free electrons' damping isn't calculated, but taken as 0.1 eV. The transitions between bands are smeared by 0.1 eV, and their lifetimes, which would smooth peaks and dips, are left out.", "A reflectance is a flat surface's at normal incidence, and the colour is that of its mirror reflection in daylight. They and ε are means over polarisations. The film is free-standing and has that mean ε, and the sunlight is AM1.5G. The sphere is far smaller than the wavelength, and a value for a range is a mean over photon energy. The dip is the lowest clear local minimum from 390 to 750 nm, and its place is only rough.", "The lowest plasmon is taken as the first energy at which ε₁ rises through zero with an ε₂ under 2, or under 5 if that zero is sharp. The strongest peak of energy loss can lie far higher. Over 8 eV ε₁ often grazes zero, so the plasmon can be many eV wide, and another zero could have counted. Its energy hasn't been tested against measurement."], "values": {"unscreened_plasma_energy_of_free_electrons_eV": 3.92, "least_unscreened_plasma_energy_over_polarisations_eV": 2.98, "polarisation_of_plasmon_and_onset": "along a", "lowest_plasmon_eV": 8.44, "interband_onset_eV": null, "reflectance_percent": {"450 nm": 50, "550 nm": 53, "633 nm": 56, "650 nm": 55}, "permittivity_at_633_nm": {"ε1": -3.0, "ε2": 18}, "dip_in_reflectance": {"wavelength_nm": 400, "reflectance_percent": 45}, "interband_ε2": {"0.5 eV": 37, "0.75 eV": 35, "1 eV": 33, "1.25 eV": 22, "1.5 eV": 15, "2 eV": 17, "3 eV": 9.1, "5 eV": 3.2}, "plasmonic_quality_−ε1/ε2_at_633_nm": 0.17, "colour_CIELAB": {"L*": 78, "a*": 3, "b*": 4, "C*": 5}, "sunlight_absorbed_by_an_opaque_piece_percent": 43, "daylight_through_a_10_nm_film_percent": 32, "width_of_hyperbolic_range_eV": 0.0, "absorption_of_a_small_sphere_in_water_um2_per_um3": {"400 to 700 nm": 22, "700 to 1350 nm": 6.8}, "mean_interband_ε2_from_800_to_2500_nm": 29}, "structure": {"cell": {"a": 4.492, "b": 11.242, "c": 8.28}, "sites": [["Ba", "4c", 0, 0.0582, 0.25], ["Pt", "4c", 0, 0.7793, 0.25], ["Cd", "8f", 0, 0.34, 0.0563]], "relaxed_in": "r²SCAN", "starting_structure": "a calculated one from the Materials Project"}, "ground_state": {"method": "r²SCAN", "program": "dft", "energy_above_hull_meV_per_atom": 0, "magnetic_order": "none"}, "notes_on_the_results": {"notes": ["The free electrons' plasma energy is 3.92 eV (4.3 along a, 3.0 along b and 4.3 along c). The plasmon is given for light polarised along a, where the crystal conducts best. That polarisation's ε₁ first rises through zero at 1.57 eV, but with an ε₂ of 18 that is too damped to count as a plasmon. The lowest zero that is sharp, or has little loss, is the plasmon at 8.44 eV. By axis, the lowest plasmons are: none under 8 eV (a zero at 1.57 eV is too damped) along a, none under 8 eV (a zero at 1.48 eV is too damped) along b and 7.84 eV along c.", "For light polarised along a, the ε₂ of the transitions between bands is already over 1 at 0.3 eV, the lowest energy that is looked at, so no onset is given. A clear window, in which it stays under 1 just above the plasmon, is looked for only where the plasmon lies under 5 eV.", "At 633 nm, by axis, ε is −5.7 + 26i along a, 4.3 + 16i along b and −7.6 + 12i along c. Depending on the polarisation, it reflects 62% along a, 46% along b and 61% along c, a contrast of 16 points.", "Between 0.5 and 5 eV, a small sphere of it in water absorbs with its most prominent peak at 4.82 eV, where its cross-section for each volume is 122 μm² per μm³ and ε is −2.1 + 3.1i for the polarisation that absorbs most. The sphere's plasmon needs ε₁ near −3.5 and a small ε₂.", "From 1.49 eV to 2.73 eV, ε₁ is negative for one polarisation and positive for another, and that is the widest of several such stretches. But to count as hyperbolic it has to be larger in size than ε₂ in both, and no such range is 0.05 eV wide. Within that stretch it comes nearest at 1.80 eV, where ε is 2.7 + 24i along a, 5.5 + 13i along b and −8.1 + 14i along c."]}, "run_times": {"this_property": ["r²SCAN single point with independent-particle optics (8 atoms, 288 k-points, 78 empty bands): 45 min on 4 vCPUs (AMD EPYC)."]}}